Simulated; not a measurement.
{"formula": "C26H36N2O12Zn3", "space_group": "P-1", "property": "relaxed structure and formation energy", "method": {"name": "r²SCAN+rVV10", "program": "dft", "known_error": "On molecular and organic crystals with hydrogen in our tests, none with a Hubbard U, it put 14 formation energies 0.1 eV per atom below their measured enthalpies, and made volumes 5% too small, on average. Its competing phases and elements may have used any of our builds. Put on one zero, their energies agreed within 0.13 meV per atom in nine of ten, but about one magnetic run in fifty ended in another state."}, "notes": ["The hull is built from a list of measured and predicted phases of these elements, in the same method. Most of those were relaxed by a learned potential and then loosely by DFT, which in a few left the potential's cell as it was.", "The formation energy leaves out zero-point energy, which matters with so much hydrogen.", "The cohesive energy is relative to free atoms, and not to free molecules.", "An organic compound can lie far above the hull and still keep, since its bonds change only over high barriers.", "The groups are judged by their atoms' distances, and leave out bonds to metals.", "A label such as H1 counts that element's sites, in the structure's order.", "The formation energy is relative to N₂ molecules, H₂ molecules, hcp Zn, graphite and O₂ molecules.", "Our list of phases has no other structure of this formula, so none was compared.", "In a crystal of molecules, the gap in r²SCAN+rVV10 was typically 35 to 45% narrower than by G₀W₀ in our tests."], "caution": "Some of these results are doubtful; see the notes after them.", "values": {"formation_energy_eV_per_atom": -0.471, "energy_above_hull_meV_per_atom": 108, "cohesive_energy_eV_per_atom": 4.69, "band_gap_eV": 3.86, "gap_is_direct": false, "least_direct_gap_eV": 3.87, "density_g_per_cm3": 1.76, "volume_Å3_per_atom": 9.13, "magnetic_order": "none", "covalent_groups_of_non_metals_per_formula_unit": {"C7H9N": 2, "C2H3O2": 6}, "dimensions_of_bonding": 0, "is_polar": false, "nearest_neighbours_Å": {"H–C": 1.08, "C–O": 1.23, "N–C": 1.35, "C–C": 1.38, "Zn–O": 1.94}, "neighbours": {"N": "2 C at 1.35 Å (120° apart) and 1 Zn at 1.99 Å", "H1, H2, H3, H4, H5, H6, H7, H8, H9, H10, H11, H12, H13, H14, H15, H16, H17 and H18": "1 C at 1.08 to 1.10 Å", "Zn1": "6 O (2 at 2.05 and 4 at 2.11 Å) [ZnO₆ octahedron, angles 86 to 94°]", "Zn2": "3 O (1 at 1.94 and 2 at 1.97 Å) and 1 N at 1.99 Å [ZnO₃N tetrahedron, angles 99 to 119°]", "C1, C2 and C12": "2 O at 1.23 to 1.30 Å (122 to 126° apart) and 1 C at 1.50 to 1.51 Å", "C3, C4, C7, C8 and C11": "3 H at 1.09 to 1.10 Å and 1 C at 1.49 to 1.51 Å", "C5 and C6": "1 H at 1.08 to 1.09 Å and 2 C at 1.38 to 1.39 Å (C–C–C 119 to 120°)", "C9": "3 C (1 at 1.39, 1 at 1.40 and 1 at 1.50 Å)", "C10": "1 H at 1.08 Å, 1 N at 1.35 Å and 1 C at 1.38 Å (N–C–C 122°)", "C13": "1 N at 1.35 Å and 2 C at 1.40 and 1.49 Å", "O1, O4, O5 and O6": "1 C at 1.25 to 1.28 Å and 1 Zn at 1.94 to 2.11 Å (C–O–Zn 117 to 140°)", "O2": "1 C at 1.23 Å", "O3": "1 C at 1.30 Å and 2 Zn at 1.97 and 2.11 Å"}, "shortest_distances_of_other_pairs_Å": {"Zn–Zn": 3.25}, "lowest_mixture_of_other_formulas": [{"formula": "C", "share_of_atoms": 0.291}, {"formula": "H2O", "space_group": "R-3", "share_of_atoms": 0.266, "formation_energy_eV_per_atom": -1.067, "structure_is_from": "the Materials Project"}, {"formula": "CH4", "space_group": "I-43m", "share_of_atoms": 0.19, "formation_energy_eV_per_atom": -0.258, "structure_is_from": "the Materials Project"}, {"formula": "NH3·H2O", "space_group": "Pbca", "share_of_atoms": 0.177, "formation_energy_eV_per_atom": -0.675}, {"formula": "ZnO", "space_group": "P6_3mc", "share_of_atoms": 0.076, "formation_energy_eV_per_atom": -1.665, "structure_is_from": "the Materials Project"}], "energy_above_that_mixture_meV_per_atom": 108}, "structure": {"cell": {"a": 7.501, "b": 9.318, "c": 11.654, "alpha": 71.16, "beta": 75.8, "gamma": 71.25}, "sites": [["N", "2i", 0.4863, 0.1699, 0.6286], ["H", "2i", 0.0707, 0.1169, 0.3891], ["H", "2i", -0.0042, 0.2979, 0.2806], ["H", "2i", 0.1544, 0.6522, 0.0194], ["H", "2i", 0.0348, 0.5031, 0.0965], ["H", "2i", 0.1304, 0.7443, 0.3385], ["H", "2i", 0.1559, 0.5899, 0.556], ["H", "2i", 0.2111, 0.1641, 0.2403], ["H", "2i", 0.2306, 0.5026, 0.1539], ["H", "2i", 0.2205, 0.3613, 0.4286], ["H", "2i", 0.2356, 0.1645, 0.5169], ["H", "2i", 0.3062, 0.5102, 0.729], ["H", "2i", 0.2735, 0.2354, 0.0182], ["H", "2i", 0.3926, 0.384, -0.0165], ["H", "2i", 0.3787, 0.6648, 0.7467], ["H", "2i", 0.3775, 0.2059, 0.3705], ["H", "2i", 0.3671, 0.8972, 0.2251], ["H", "2i", 0.4288, 0.2774, 0.8754], ["H", "2i", 0.4495, 0.4962, 0.2963], ["Zn", "1a", 0, 0, 0], ["Zn", "2i", 0.2919, 0.066, 0.7435], ["C", "2i", 0.0255, 0.3245, 0.8078], ["C", "2i", 0.0405, 0.8978, 0.7581], ["C", "2i", 0.0674, 0.173, 0.2918], ["C", "2i", 0.1091, 0.5794, 0.1089], ["C", "2i", 0.2408, 0.7448, 0.383], ["C", "2i", 0.2543, 0.6603, 0.5042], ["C", "2i", 0.3179, 0.244, 0.4547], ["C", "2i", 0.408, 0.5812, 0.6921], ["C", "2i", 0.3951, 0.6652, 0.5601], ["C", "2i", 0.3723, 0.8289, 0.3197], ["C", "2i", 0.4056, 0.2685, -0.0271], ["C", "2i", 0.4279, 0.847, 0.9682], ["C", "2i", 0.4738, 0.249, 0.5102], ["O", "2i", -0.0165, 0.1215, 0.1282], ["O", "2i", 0.0659, 0.3845, 0.6972], ["O", "2i", 0.1018, 0.1769, 0.8582], ["O", "2i", 0.1545, -0.0277, 0.6798], ["O", "2i", 0.272, 0.8843, 0.036], ["O", "2i", 0.4586, 0.8967, 0.8518]], "relaxed_in": "r²SCAN+rVV10", "before_relaxation": {"source": "a measured one from the Crystallography Open Database", "space_group": "P-1", "cell": {"a": 7.677, "b": 10.114, "c": 11.599, "alpha": 69.95, "beta": 74.98, "gamma": 72.43}, "sites": [["N", "2i", 0.4678, 0.2017, 0.6164], ["H", "2i", 0.0335, 0.1011, 0.4012], ["H", "2i", 0.0386, 0.2305, 0.2787], ["H", "2i", 0.0508, 0.651, 0.0101], ["H", "2i", 0.0788, 0.5066, 0.1187], ["H", "2i", 0.1816, 0.705, 0.3578], ["H", "2i", 0.1845, 0.588, 0.567], ["H", "2i", 0.201, 0.091, 0.2909], ["H", "2i", 0.2182, 0.6063, 0.0803], ["H", "2i", 0.2411, 0.3496, 0.4104], ["H", "2i", 0.25, 0.1917, 0.4992], ["H", "2i", 0.2978, 0.5334, 0.7496], ["H", "2i", 0.3266, 0.201, 0.0061], ["H", "2i", 0.366, 0.3096, 0.06], ["H", "2i", 0.3693, 0.6594, 0.757], ["H", "2i", 0.3773, 0.2178, 0.3677], ["H", "2i", 0.3995, 0.8363, 0.246], ["H", "2i", 0.4571, 0.3041, 0.9236], ["H", "2i", 0.4886, 0.4799, 0.2687], ["Zn", "1a", 0, 0, 0], ["Zn", "2i", 0.2768, 0.0941, 0.7338], ["C", "2i", 0.0279, 0.3148, 0.8183], ["C", "2i", 0.0312, 0.9383, 0.7418], ["C", "2i", 0.0696, 0.127, 0.3121], ["C", "2i", 0.0908, 0.605, 0.0893], ["C", "2i", 0.2696, 0.7111, 0.3966], ["C", "2i", 0.2709, 0.6426, 0.5212], ["C", "2i", 0.3211, 0.2557, 0.4376], ["C", "2i", 0.394, 0.5856, 0.7166], ["C", "2i", 0.3996, 0.6543, 0.579], ["C", "2i", 0.4009, 0.7888, 0.3302], ["C", "2i", 0.4182, 0.2476, 0.0068], ["C", "2i", 0.4177, 0.8651, 0.9456], ["C", "2i", 0.4692, 0.2682, 0.4928], ["O", "2i", 0.0012, 0.0832, 0.1435], ["O", "2i", 0.0546, 0.3745, 0.7076], ["O", "2i", 0.104, 0.1782, 0.8638], ["O", "2i", 0.1435, 0.011, 0.6659], ["O", "2i", 0.2689, 0.884, 0.0195], ["O", "2i", 0.4467, 0.9334, 0.8312]]}}, "measured": ["The calculation began from the structure of COD 4314395 (Inorganic Chemistry, 2010, doi:10.1021/ic901100z)."], "notes_on_the_results": {"notes": ["DFT reaches this structure both by itself and after a learned potential has taken the relaxation's first steps. No distortion of lower symmetry was looked for, except any that an order of spins or orbitals brings, so the crystal may be unstable against one.", "The crystal's relaxation moved far from the starting structure.", "Its volume ends 9% smaller and its cell's b ends 8% shorter than in the measured structure from which it began. The calculation leaves out thermal and zero-point expansion.", "Through its 6 O, Zn1 shares corners with 2 Zn (Zn–O–Zn 105°). Through its 1 N and 3 O, Zn2 shares a corner with 1 Zn (Zn–O–Zn 105°). That count leaves out C.", "The strongest bonds, judged by their lengths, form separate Zn₃C₂₆O₁₂N₂H₃₆ groups, and the shortest contact between those is H–O at 2.25 Å. Between atoms other than H it is C–C at 3.25 Å.", "No moments survive from a start with parallel spins.", "The band gap is indirect, from the zone-boundary point k = (0, 0.5, 0) to the zone-boundary point k = (0.5, 0.5, 0). The least direct gap lies at the zone-boundary point k = (0.5, 0.5, 0.5). Here k is in the reciprocal axes of the conventional cell."]}, "run_times": {"relaxation_and_ground_state": ["The learned potential PET-MAD, first guess at the structure, which DFT may not use (79 atoms): 45 s on 4 vCPUs (AMD EPYC).", "r²SCAN+rVV10 single point, 2 runs (79 atoms, 12 k-points, spin-polarised): 14 to 29 s each on 16 vCPUs.", "r²SCAN+rVV10 relaxation, 5 runs (79 atoms): from 15 s (18 k-points, 2 steps) to 1.7 min (12 k-points, 21 steps) on 16 vCPUs, summing to 5.1 min.", "r²SCAN+rVV10 single point with band energies, 3 runs (79 atoms, 18 k-points): from 46 s (bands at 59 k-points) to 54 s (bands at 95 k-points) on 16 vCPUs (Intel Xeon), summing to 2.5 min.", "Together these used 2.3 vCPU-hours."]}}